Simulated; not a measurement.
{"formula": "C4H4Li2O6", "space_group": "Cc", "property": "effective masses", "method": {"name": "r²SCAN+rVV10 without spin–orbit coupling or phonons, as the bare bands' conductivity masses, averaged over each edge's carriers at 300 K", "program": "The DFT code and BoltzTraP2 26.3.1"}, "notes": ["A carrier's mass is the harmonic mean over directions.", "The distance to the next band is the least at one k-point, among the states within 0.1 eV of the edge.", "Coordinates of k are in the reciprocal axes of the conventional cell.", "The remaining notes are on the crystal's structure and ground state.", "The gap in r²SCAN+rVV10 is typically 20 to 30% too narrow, by our tests."], "caution": "Some of these results are doubtful; see the notes after them.", "values": {"electron_mass_mₑ": 4.3, "electron_masses_by_direction_mₑ": {"along b": 2.6, "along c": 4.0, "normal to the bc plane": 16}, "electron_density_of_states_mass_mₑ": 6.8, "effective_density_of_conduction_states_at_300_K_per_cm3": 4.4e+20, "conduction_bottom_at": "zone-boundary point k = (0.5, 0.5, 0)", "distance_to_the_next_conduction_band_eV": 0.11, "hole_mass_mₑ": 13, "hole_masses_by_direction_mₑ": {"at 12° from the normal to the bc plane": 6.9, "along b": 24, "at 12° from c": 27}, "hole_density_of_states_mass_mₑ": 15, "effective_density_of_valence_states_at_300_K_per_cm3": 1.4e+21, "valence_top_at": "near k = (1, 0.2, 0)", "distance_to_the_next_valence_band_eV": 0.0}, "structure": {"cell": {"a": 9.644, "b": 5.346, "c": 11.136, "beta": 93.75}, "sites": [["Li", "4a", 0, 0.0352, 0], ["Li", "4a", 0.2178, 0.4008, 0.1416], ["H", "4a", 0.1855, 0.084, 0.7068], ["H", "4a", 0.2454, 0.278, 0.4254], ["H", "4a", 0.3162, 0.1074, 0.9201], ["H", "4a", 0.4119, 0.1742, 0.724], ["C", "4a", 0.0331, 0.4762, 0.4408], ["C", "4a", 0.379, 0.0145, 0.2484], ["C", "4a", 0.3874, 0.0341, 0.3875], ["C", "4a", 0.4773, 0.2034, 0.1978], ["O", "4a", 0.0771, 0.2564, 0.4284], ["O", "4a", 0.1003, 0.3506, 0.9946], ["O", "4a", 0.1056, 0.341, 0.7152], ["O", "4a", 0.2436, 0.0694, 0.2016], ["O", "4a", 0.3484, 0.2757, 0.4234], ["O", "4a", 0.4257, 0.392, 0.1439]], "relaxed_in": "r²SCAN+rVV10", "starting_structure": "a measured one from the Crystallography Open Database"}, "ground_state": {"method": "r²SCAN+rVV10", "program": "dft", "energy_above_hull_meV_per_atom": 128, "magnetic_order": "none"}, "notes_on_the_results": {"on_the_method": {"known_error": "We have no test on bands as narrow as its electrons' and holes', whose masses depend strongly on the functional, and whose real carriers often hop as small polarons."}}, "run_times": {"this_property": ["r²SCAN+rVV10 single point with band energies, 6 runs (32 atoms, 30 k-points): from 7 s (bands at 14 k-points) to 44 s (bands at 291 k-points) on 16 vCPUs (AMD EPYC), summing to 2.6 min.", "r²SCAN+rVV10 single point with band energies (32 atoms, 30 k-points, bands at 1 k-point): 15 s on 4 vCPUs (AMD EPYC).", "BoltzTraP2, band interpolation and Boltzmann transport (32 atoms, 6 bands, 418 irreducible k-points): 18 s on 4 vCPUs (Intel Xeon).", "Together these used 45 vCPU-minutes."]}}